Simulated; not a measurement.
{"formula": "Tl2HgPuCl6", "space_group": "R3", "property": "orbital make-up of the electronic states", "method": {"name": "r²SCAN+U (U = 1 eV on Pu), with Löwdin's projections of the states", "program": "dft", "known_error": "We haven't tested it with a U on an f shell, and without a U another choice of orbitals often changes a share by 10 to 60% of itself, and typically moves a centre by 0.1 eV, or by 0.3 for an early metal's d and 0.7 for a metal's p."}, "notes": ["The DFT code projects the states on free atoms' orbitals, made orthogonal by Löwdin's method, and our own script averages over energy, so counts and shares are approximate.", "A shell's centre is the mean energy of the middle 80% of its filled states, over all its element's atoms, and its marks are the means around their 10% and 90% points. Its count includes its share of the bonds, so a formally empty shell has one too.", "Energies are from the valence-band top, and states are counted down to −12 eV, or −17 for Tl 6s, Tl 6p, Hg 5d, Pu 6d and Cl 3p. A shell may have gaps between its marks, so its centre is a mean and needn't be a level. Weight in a distant band can pull a mark far out, and the centre too.", "The U lowers the filled states of the shell that it acts on and raises the empty ones, so these figures depend on its size.", "In reality the 5f states of Pu are much changed by spin–orbit coupling and by correlation, which are left out, so their figures are only a rough guide.", "The shares of the highest filled and the lowest empty state are means over any states that are degenerate with them. Those within 0.3 eV can differ, since a flatter band nearby can outweigh that state.", "The d shell of Pu is wide enough to take in part of the neighbours' states, so its weight in the filled states can be too high.", "These states are calculated without spin–orbit coupling, which would split Hg 5d and Tl 6p.", "The remaining notes are on the crystal's structure and ground state.", "r²SCAN+U can choose the wrong magnetic order, or give one to a crystal that really has none."], "caution": "Some of these results are doubtful; see the notes after them.", "structure": {"cell": {"a": 7.553, "c": 22.932}, "sites": [["Tl", "3a", 0, 0, 0], ["Tl", "3a", 0, 0, 0.4673], ["Hg", "3a", 0, 0, 0.1533], ["Pu", "3a", 0, 0, 0.6462], ["Cl", "9b", 0.0708, 0.7679, 0.5769], ["Cl", "9b", 0.0875, 0.3625, 0.3797]], "relaxed_in": "r²SCAN+U (U = 1 eV on Pu)", "starting_structure": "a calculated one from the Alexandria database"}, "values": {"filled_shells": {"Tl 6s": {"electrons_per_atom": 2.0, "centre_eV": -3.15, "lower_mark_eV": -4.5, "upper_mark_eV": -0.6}, "Tl 6p": {"electrons_per_atom": 0.7, "centre_eV": null, "lower_mark_eV": null, "upper_mark_eV": -1.0}, "Hg 5d": {"electrons_per_atom": 10.0, "centre_eV": -3.77, "lower_mark_eV": -3.8, "upper_mark_eV": -3.7}, "Pu 6d": {"electrons_per_atom": 2.2, "centre_eV": null, "lower_mark_eV": null, "upper_mark_eV": -2.0}, "Pu 5f": {"electrons_per_atom": 4.8, "centre_eV": -2.09, "lower_mark_eV": -2.7, "upper_mark_eV": -0.9}, "Cl 3p": {"electrons_per_atom": 5.3, "centre_eV": -1.99, "lower_mark_eV": -3.2, "upper_mark_eV": -1.0}}, "shares_within_0.3_eV_of_the_valence_band_top_percent": {"Cl 3p": 17, "Tl 6s": 7, "Tl 6p": 4, "Pu 5f": 2, "Pu 6d": 1, "the rest": 70}, "shares_within_0.3_eV_of_the_conduction_band_bottom_percent": {"Pu 5f": 84, "Cl 3p": 14, "the rest": 2}, "shares_of_the_highest_filled_state_percent": {"Cl 3p": 21, "Tl 6s": 10, "Tl 6p": 1, "Pu 5f": 1, "Pu 6d": 1, "the rest": 66}, "shares_of_the_lowest_empty_state_percent": {"Pu 5f": 91, "Cl 3p": 7, "the rest": 1}, "other_spins_edge_below_the_valence_band_top_eV": 0.03, "other_spins_edge_above_the_conduction_band_bottom_eV": 1.08, "top_and_bottom_have_opposite_spins": false}, "ground_state": {"method": "r²SCAN+U", "program": "dft", "energy_above_hull_meV_per_atom": 153, "magnetic_order": "ferromagnetic", "kind_of_order_is_decided_in_this_method": false}, "notes_on_the_results": {"notes": ["Part of Tl 6p lies far down, among the s bands, which pull its lower mark down to −14.1 eV, and can pull its centre too, which comes out at −3.93 eV, so neither is given as a value.", "Part of Pu 6d lies far down, among the s bands, which pull its lower mark down to −14.3 eV, and can pull its centre too, which comes out at −5.31 eV, so neither is given as a value.", "The rest of the states lies in shells that aren't named, such as most elements' outer s, or in no orbital, as between the atoms. At the valence-band top it is so large that the named shells are a poor description. Most metals' empty p shells aren't projected on, so their neighbours' counts and shares take in part of that weight.", "The remaining notes are on the crystal's structure and ground state.", "The crystal's relaxation moved far from the starting structure.", "The ground state's moments on plutonium are the spins alone, without the orbital moments that spin–orbit coupling brings. The real moments on plutonium, and their order, may be quite different, or they may vanish.", "The magnetic order is undecided, since the lowest states are too close to rank with confidence. The spins lie 7.6 Å or more apart and hardly couple, so they would be paramagnetic at all but the lowest temperatures.", "The electrons with a U may settle in several states, and this is the lowest that a search found in this cell."]}, "run_times": {"this_property": ["r²SCAN+U single point with density of states (10 atoms, 4×4×4 k-mesh, 9×9×9 k-mesh for the density of states, spin-polarised): 97 s on 16 vCPUs (Intel Xeon)."]}}